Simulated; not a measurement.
{"formula": "LaThN2I", "space_group": "P2_1/m", "property": "spin–orbit splittings at the band edges", "method": {"name": "r²SCAN with spin–orbit coupling", "program": "dft", "known_error": "In our tests on 11 semiconductors with no atom heavier than tellurium, r²SCAN's split-off energies were typically 5% under the measured ones (in Carrier and Wei, arXiv:cond-mat/0403409), while its gaps are usually too narrow, and its spin splittings have had only one test against measurement (Sakano et al., arXiv:1205.3005)."}, "notes": ["The bands, and so the gap, were made self-consistent with spin–orbit coupling, with no atom moved.", "The crystal has an inversion, which with time reversal keeps every level twofold, so no band's spins are split.", "Coordinates of k are in the reciprocal axes of the conventional cell.", "The remaining notes are on the crystal's structure and ground state.", "The gap in r²SCAN+rVV10 is typically 20 to 30% too narrow, by our tests."], "caution": "The crystal's structure or ground state is in some doubt; see the notes after the results.", "values": {"r²SCAN_gap_without_the_coupling_eV": 2.43, "r²SCAN_gap_with_the_coupling_eV": 2.41, "valence_top_at": "near k = (0, 0.31, 0.5)", "conduction_bottom_at": "near k = (0.5, 0.49, 0)", "valence_spin_splitting_meV": 0, "valence_spin_splitting_coefficient_α_eV_Å": 0, "conduction_spin_splitting_meV": 0, "conduction_spin_splitting_coefficient_α_eV_Å": 0}, "structure": {"cell": {"a": 7.46, "b": 4.282, "c": 8.322, "beta": 105.96}, "sites": [["La", "2e", 0.1529, 0.25, 0.4177], ["Th", "2e", 0.1426, 0.25, 0.9066], ["N", "2e", 0.9845, 0.25, 0.112], ["N", "2e", 0.9955, 0.25, 0.633], ["I", "2e", 0.5429, 0.25, 0.2542]], "relaxed_in": "r²SCAN+rVV10", "starting_structure": "a calculated one from the Alexandria database"}, "ground_state": {"method": "r²SCAN+rVV10", "program": "dft", "energy_above_hull_meV_per_atom": 10, "magnetic_order": "none"}, "notes_on_the_results": {"notes": ["Without the coupling, neither edge is a threefold level that lies clear of the other bands, so no split-off energy is given.", "The remaining notes are on the crystal's structure and ground state.", "The crystal lies 10 meV per atom above another structure of this formula, one from our own calculations in space group I4mm."]}, "run_times": {"this_property": ["r²SCAN single point, 2 runs (10 atoms): 8 s (36 k-points) and 18 s (160 k-points) on 4 vCPUs (AMD EPYC).", "r²SCAN single point with band energies (10 atoms, 36 k-points, bands at 102 k-points): 6 s on 16 vCPUs (AMD EPYC).", "r²SCAN single point with band energies, 3 runs (10 atoms, 36 k-points): from 9 s (bands at 9 k-points) to 15 s (bands at 43 k-points) on 4 vCPUs (AMD EPYC), summing to 35 s.", "r²SCAN+SOC single point with band energies (10 atoms, 36 k-points, with a search for the band edges over many further k-points): 19 s on 16 vCPUs (Intel Xeon).", "Together these used 11 vCPU-minutes."]}}